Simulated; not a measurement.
{"material": "amorphous Sr₀.₈Nb₀.₂O₁.₃ on 4H-SiC", "family": "amorphous insulators on GaN and silicon carbide", "design": {"channel": "4H-SiC", "host": "Sr", "guest": "Nb", "share": 0.2, "nitrogen": 0}, "what": "one periodic stack of amorphous Sr₀.₈Nb₀.₂O₁.₃ and 4H-SiC(0001), with two interfaces", "formula": "Nb8Sr32C120H24O64Si120", "method": "Quenched from the melt with the learned potential PET-MAD, and partly relaxed in r²SCAN with the channel's inner planes held. The barriers use this stack's line-up, HSE06 edges for the channel, and dielectric-dependent PBE0 edges for the vibrating glass. The channel is two mirrored halves, whose backs are capped with hydrogen and face each other across a gap.", "check_against_measurements": {"summary": "Barriers for holes were compared with 18 photoemission values from three groups, mostly of simple oxides on GaN. A change of insulator within one group's values was 0.63 eV off, against 1.03 eV for predicting no change, but among the metal oxides alone it was hardly better than predicting no change. Barriers for electrons failed the same check (1.6 eV off, no better than no change), and oxynitrides, the interface's own dipole and the other properties are unchecked.", "properties": {"barrier for holes": {"bar": "missed, with an error in a change of 0.63 eV, where 0.5 was allowed and predicting no change gives 1.03", "least_change_taken_as_resolved": "0.65 eV"}}, "failed": {"barrier for electrons": "an error in a change of 1.63 eV, against a bar of 0.50 and 1.60 for predicting no change"}}, "known_limit": "Against 12 measured cases on GaN and SiC, ten of this method's conduction edges were within about 0.8 eV, as often high as low. MgO's was about 3 eV too low, and that of an oxide of Al and Ti 1.5 eV too high. So a change in the barrier for electrons between insulators was no better than predicting none.", "caveats": ["By our own rule, a cell is partly crystallised if its cations' strongest Bragg peak is over half a perfect crystal's. Glassy ones have 0.15 to 0.4 of it, and some lie between.", "The hybrid's gaps of these glasses can miss those of real films by about 2 eV either way. Silica's is 9.9 eV against a measured 8.9 (Afanas'ev and Stesmans, 2000), and MgO's barriers on GaN are 2.3 eV for holes and 0.1 for electrons, against a measured 1.2 and 2.8 (Supardan and colleagues, 2019)."], "quench_ps": 13.8, "partly_crystallised": false, "strongest_bragg_peak_of_the_cations": 0.3, "barriers_ev": {"electrons": -0.918, "holes": 2.813}, "r2scan_gap_at_one_k_point_ev": 1.106, "largest_force_left_ev_angstrom": 0.398, "structure_from_learned_potential": {"lattice_angstrom": [[9.228, 5.328, 0.0], [-9.228, 5.328, 0.0], [0.0, 0.0, 50.717]], "sites_fractional": [["Si", 0.9984, 0.498, 0.5408], ["Si", 0.1719, 0.8307, 0.5436], ["Si", 0.0016, 0.0032, 0.5422], ["Si", 0.1685, 0.3418, 0.5407], ["Si", 0.3474, 0.6691, 0.5404], ["Si", 0.3318, 0.1635, 0.5424], ["Si", 0.4935, 0.4933, 0.5423], ["Si", 0.6654, 0.8306, 0.5304], ["Si", 0.507, 0.0006, 0.5405], ["Si", 0.6674, 0.3322, 0.5426], ["Si", 0.8361, 0.67, 0.5416], ["Si", 0.8361, 0.1744, 0.5393], ["C", 0.1711, 0.6648, 0.5297], ["C", 0.3357, 0.9979, 0.5293], ["C", 0.1665, 0.1688, 0.5292], ["C", 0.3371, 0.5008, 0.527], ["C", 0.5025, 0.8363, 0.5255], ["C", 0.5004, 0.3307, 0.5292], ["C", 0.6654, 0.6625, 0.5283], ["C", 0.8338, 0.0017, 0.5283], ["C", 0.6686, 0.1697, 0.5276], ["C", 0.8326, 0.5013, 0.5288], ["C", 0.0044, 0.8361, 0.5295], ["C", 0.0006, 0.3355, 0.5269], ["Si", 0.1671, 0.6661, 0.4917], ["Si", 0.3333, 0.9997, 0.4917], ["Si", 0.1672, 0.167, 0.4916], ["Si", 0.3335, 0.4994, 0.4907], ["Si", 0.4989, 0.8338, 0.4891], ["Si", 0.4995, 0.3322, 0.4917], ["Si", 0.6659, 0.6641, 0.4902], ["Si", 0.8347, 0.0016, 0.49], ["Si", 0.6666, 0.1681, 0.4908], ["Si", 0.8331, 0.5, 0.4914], ["Si", 0.0021, 0.8341, 0.4918], ["Si", 0.0003, 0.3345, 0.4904], ["C", 0.1667, 0.5, 0.4784], ["C", 0.3333, 0.8333, 0.4784], ["C", 0.1667, 1.0, 0.4784], ["C", 0.3333, 0.3333, 0.4784], ["C", 0.5, 0.6667, 0.4784], ["C", 0.5, 0.1667, 0.4784], ["C", 0.6667, 0.5, 0.4784], ["C", 0.8333, 0.8333, 0.4784], ["C", 0.6667, 1.0, 0.4784], ["C", 0.8333, 0.3333, 0.4784], ["C", 0.0, 0.6667, 0.4784], ["C", 0.0, 0.1667, 0.4784], ["Si", 0.1667, 0.5, 0.441], ["Si", 0.3333, 0.8333, 0.441], ["Si", 0.1667, 1.0, 0.441], ["Si", 0.3333, 0.3333, 0.441], ["Si", 0.5, 0.6667, 0.441], ["Si", 0.5, 0.1667, 0.441], ["Si", 0.6667, 0.5, 0.441], ["Si", 0.8333, 0.8333, 0.441], ["Si", 0.6667, 1.0, 0.441], ["Si", 0.8333, 0.3333, 0.441], ["Si", 0.0, 0.6667, 0.441], ["Si", 0.0, 0.1667, 0.441], ["C", 0.1667, 0.6667, 0.4286], ["C", 0.3333, 0.0, 0.4286], ["C", 0.1667, 0.1667, 0.4286], ["C", 0.3333, 0.5, 0.4286], ["C", 0.5, 0.8333, 0.4286], ["C", 0.5, 0.3333, 0.4286], ["C", 0.6667, 0.6667, 0.4286], ["C", 0.8333, 0.0, 0.4286], ["C", 0.6667, 0.1667, 0.4286], ["C", 0.8333, 0.5, 0.4286], ["C", 0.0, 0.8333, 0.4286], ["C", 0.0, 0.3333, 0.4286], ["Si", 0.1667, 0.6667, 0.3914], ["Si", 0.3333, 0.0, 0.3914], ["Si", 0.1667, 0.1667, 0.3914], ["Si", 0.3333, 0.5, 0.3914], ["Si", 0.5, 0.8333, 0.3914], ["Si", 0.5, 0.3333, 0.3914], ["Si", 0.6667, 0.6667, 0.3914], ["Si", 0.8333, 0.0, 0.3914], ["Si", 0.6667, 0.1667, 0.3914], ["Si", 0.8333, 0.5, 0.3914], ["Si", 0.0, 0.8333, 0.3914], ["Si", 0.0, 0.3333, 0.3914], ["C", 1.0, 0.5, 0.3791], ["C", 0.1667, 0.8333, 0.3791], ["C", 0.0, 0.0, 0.3791], ["C", 0.1667, 0.3333, 0.3791], ["C", 0.3333, 0.6667, 0.3791], ["C", 0.3333, 0.1667, 0.3791], ["C", 0.5, 0.5, 0.3791], ["C", 0.6667, 0.8333, 0.3791], ["C", 0.5, 1.0, 0.3791], ["C", 0.6667, 0.3333, 0.3791], ["C", 0.8333, 0.6667, 0.3791], ["C", 0.8333, 0.1667, 0.3791], ["Si", 1.0, 0.5, 0.3418], ["Si", 0.1667, 0.8333, 0.3418], ["Si", 0.0, 0.0, 0.3418], ["Si", 0.1667, 0.3333, 0.3418], ["Si", 0.3333, 0.6667, 0.3418], ["Si", 0.3333, 0.1667, 0.3418], ["Si", 0.5, 0.5, 0.3418], ["Si", 0.6667, 0.8333, 0.3418], ["Si", 0.5, 1.0, 0.3418], ["Si", 0.6667, 0.3333, 0.3418], ["Si", 0.8333, 0.6667, 0.3418], ["Si", 0.8333, 0.1667, 0.3418], ["C", 0.1667, 0.6667, 0.3293], ["C", 0.3333, 0.0, 0.3293], ["C", 0.1667, 0.1667, 0.3293], ["C", 0.3333, 0.5, 0.3293], ["C", 0.5, 0.8333, 0.3293], ["C", 0.5, 0.3333, 0.3293], ["C", 0.6667, 0.6667, 0.3293], ["C", 0.8333, 0.0, 0.3293], ["C", 0.6667, 0.1667, 0.3293], ["C", 0.8333, 0.5, 0.3293], ["C", 0.0, 0.8333, 0.3293], ["C", 0.0, 0.3333, 0.3293], ["H", 0.1667, 0.6667, 0.3082], ["H", 0.3333, 0.0, 0.3082], ["H", 0.1667, 0.1667, 0.3082], ["H", 0.3333, 0.5, 0.3082], ["H", 0.5, 0.8333, 0.3082], ["H", 0.5, 0.3333, 0.3082], ["H", 0.6667, 0.6667, 0.3082], ["H", 0.8333, 0.0, 0.3082], ["H", 0.6667, 0.1667, 0.3082], ["H", 0.8333, 0.5, 0.3082], ["H", 0.0, 0.8333, 0.3082], ["H", 0.0, 0.3333, 0.3082], ["Si", 0.9928, 0.4962, 0.9989], ["Si", 0.1674, 0.8301, 0.9979], ["Si", 0.0022, 0.0036, 0.9987], ["Si", 0.1632, 0.3398, 0.9981], ["Si", 0.3411, 0.672, 0.999], ["Si", 0.3317, 0.1643, 0.9994], ["Si", 0.4964, 0.5008, 0.9989], ["Si", 0.6678, 0.8379, 0.9979], ["Si", 0.4969, 0.9991, 0.9994], ["Si", 0.6642, 0.3354, 0.0083], ["Si", 0.8335, 0.6705, 0.9981], ["Si", 0.833, 0.1702, 0.9994], ["C", 0.1662, 0.6632, 0.011], ["C", 0.3317, 0.9983, 0.0121], ["C", 0.1676, 0.1717, 0.0115], ["C", 0.3327, 0.5025, 0.012], ["C", 0.5034, 0.8377, 0.0123], ["C", 0.4969, 0.3343, 0.0129], ["C", 0.6659, 0.6694, 0.011], ["C", 0.8331, 0.002, 0.0115], ["C", 0.6637, 0.167, 0.0126], ["C", 0.8315, 0.5034, 0.0129], ["C", 0.0011, 0.8343, 0.0114], ["C", 0.9969, 0.3344, 0.0126], ["Si", 0.167, 0.6658, 0.0487], ["Si", 0.3321, 0.9988, 0.0492], ["Si", 0.1663, 0.1674, 0.0488], ["Si", 0.3328, 0.5007, 0.0491], ["Si", 0.5005, 0.8336, 0.0493], ["Si", 0.4983, 0.3336, 0.0504], ["Si", 0.6667, 0.6682, 0.0487], ["Si", 0.8336, 0.0, 0.0489], ["Si", 0.6661, 0.1655, 0.0503], ["Si", 0.8343, 0.5019, 0.0504], ["Si", 0.0004, 0.8339, 0.0488], ["Si", 0.0004, 0.3336, 0.0493], ["C", 0.1667, 0.5, 0.0619], ["C", 0.3333, 0.8333, 0.0619], ["C", 0.1667, 1.0, 0.0619], ["C", 0.3333, 0.3333, 0.0619], ["C", 0.5, 0.6667, 0.0619], ["C", 0.5, 0.1667, 0.0619], ["C", 0.6667, 0.5, 0.0619], ["C", 0.8333, 0.8333, 0.0619], ["C", 0.6667, 1.0, 0.0619], ["C", 0.8333, 0.3333, 0.0619], ["C", 0.0, 0.6667, 0.0619], ["C", 0.0, 0.1667, 0.0619], ["Si", 0.1667, 0.5, 0.0993], ["Si", 0.3333, 0.8333, 0.0993], ["Si", 0.1667, 1.0, 0.0993], ["Si", 0.3333, 0.3333, 0.0993], ["Si", 0.5, 0.6667, 0.0993], ["Si", 0.5, 0.1667, 0.0993], ["Si", 0.6667, 0.5, 0.0993], ["Si", 0.8333, 0.8333, 0.0993], ["Si", 0.6667, 1.0, 0.0993], ["Si", 0.8333, 0.3333, 0.0993], ["Si", 0.0, 0.6667, 0.0993], ["Si", 0.0, 0.1667, 0.0993], ["C", 0.1667, 0.6667, 0.1117], ["C", 0.3333, 0.0, 0.1117], ["C", 0.1667, 0.1667, 0.1117], ["C", 0.3333, 0.5, 0.1117], ["C", 0.5, 0.8333, 0.1117], ["C", 0.5, 0.3333, 0.1117], ["C", 0.6667, 0.6667, 0.1117], ["C", 0.8333, 0.0, 0.1117], ["C", 0.6667, 0.1667, 0.1117], ["C", 0.8333, 0.5, 0.1117], ["C", 0.0, 0.8333, 0.1117], ["C", 0.0, 0.3333, 0.1117], ["Si", 0.1667, 0.6667, 0.1489], ["Si", 0.3333, 0.0, 0.1489], ["Si", 0.1667, 0.1667, 0.1489], ["Si", 0.3333, 0.5, 0.1489], ["Si", 0.5, 0.8333, 0.1489], ["Si", 0.5, 0.3333, 0.1489], ["Si", 0.6667, 0.6667, 0.1489], ["Si", 0.8333, 0.0, 0.1489], ["Si", 0.6667, 0.1667, 0.1489], ["Si", 0.8333, 0.5, 0.1489], ["Si", 0.0, 0.8333, 0.1489], ["Si", 0.0, 0.3333, 0.1489], ["C", 1.0, 0.5, 0.1612], ["C", 0.1667, 0.8333, 0.1612], ["C", 0.0, 0.0, 0.1612], ["C", 0.1667, 0.3333, 0.1612], ["C", 0.3333, 0.6667, 0.1612], ["C", 0.3333, 0.1667, 0.1612], ["C", 0.5, 0.5, 0.1612], ["C", 0.6667, 0.8333, 0.1612], ["C", 0.5, 1.0, 0.1612], ["C", 0.6667, 0.3333, 0.1612], ["C", 0.8333, 0.6667, 0.1612], ["C", 0.8333, 0.1667, 0.1612], ["Si", 1.0, 0.5, 0.1986], ["Si", 0.1667, 0.8333, 0.1986], ["Si", 0.0, 0.0, 0.1986], ["Si", 0.1667, 0.3333, 0.1986], ["Si", 0.3333, 0.6667, 0.1986], ["Si", 0.3333, 0.1667, 0.1986], ["Si", 0.5, 0.5, 0.1986], ["Si", 0.6667, 0.8333, 0.1986], ["Si", 0.5, 1.0, 0.1986], ["Si", 0.6667, 0.3333, 0.1986], ["Si", 0.8333, 0.6667, 0.1986], ["Si", 0.8333, 0.1667, 0.1986], ["C", 0.1667, 0.6667, 0.211], ["C", 0.3333, 0.0, 0.211], ["C", 0.1667, 0.1667, 0.211], ["C", 0.3333, 0.5, 0.211], ["C", 0.5, 0.8333, 0.211], ["C", 0.5, 0.3333, 0.211], ["C", 0.6667, 0.6667, 0.211], ["C", 0.8333, 0.0, 0.211], ["C", 0.6667, 0.1667, 0.211], ["C", 0.8333, 0.5, 0.211], ["C", 0.0, 0.8333, 0.211], ["C", 0.0, 0.3333, 0.211], ["H", 0.1667, 0.6667, 0.2321], ["H", 0.3333, 0.0, 0.2321], ["H", 0.1667, 0.1667, 0.2321], ["H", 0.3333, 0.5, 0.2321], ["H", 0.5, 0.8333, 0.2321], ["H", 0.5, 0.3333, 0.2321], ["H", 0.6667, 0.6667, 0.2321], ["H", 0.8333, 0.0, 0.2321], ["H", 0.6667, 0.1667, 0.2321], ["H", 0.8333, 0.5, 0.2321], ["H", 0.0, 0.8333, 0.2321], ["H", 0.0, 0.3333, 0.2321], ["O", 0.6478, 0.2829, 0.7052], ["Sr", 0.9212, 0.1199, 0.6479], ["Sr", 0.6532, 0.6217, 0.9364], ["O", 0.2363, 0.9631, 0.8498], ["Sr", 0.9979, 0.8436, 0.6015], ["Nb", 0.081, 0.4002, 0.8841], ["O", 0.0038, 0.0084, 0.967], ["Nb", 0.4897, 0.3069, 0.7186], ["O", 0.1749, 0.8208, 0.9664], ["O", 0.5792, 0.4968, 0.6998], ["O", 0.5199, 0.3268, 0.7545], ["Sr", 0.6586, 0.5102, 0.6044], ["O", 0.8243, 0.8365, 0.9062], ["O", 0.1888, 0.0682, 0.9125], ["O", 0.3486, 0.8378, 0.9222], ["O", 0.8423, 0.1821, 0.5713], ["O", 0.0016, 0.3273, 0.852], ["O", 0.5446, 0.1658, 0.8264], ["O", 0.1687, 0.1952, 0.6516], ["O", 0.6751, 0.3241, 0.5753], ["Sr", 0.0591, 0.504, 0.6594], ["O", 0.3482, 0.1687, 0.9681], ["O", 0.5617, 0.891, 0.8593], ["Sr", 0.5279, 0.1093, 0.7776], ["O", 0.8435, 0.4554, 0.6244], ["O", 0.1706, 0.3719, 0.5715], ["O", 0.3985, 0.6948, 0.5706], ["Sr", 0.2957, 0.3067, 0.9385], ["O", 0.6303, 0.8275, 0.6918], ["Nb", 0.5169, 0.8625, 0.9395], ["O", 0.3878, 0.8155, 0.736], ["O", 0.3723, 0.6951, 0.9669], ["Nb", 0.298, 0.7059, 0.7659], ["O", 0.9792, 0.4799, 0.5731], ["O", 0.8343, 0.6646, 0.9664], ["O", 0.3117, 0.5939, 0.6438], ["O", 0.9865, 0.6152, 0.6933], ["O", 0.9412, 0.2808, 0.6856], ["Sr", 0.6604, 0.2759, 0.6574], ["Sr", 0.5592, 0.0164, 0.7062], ["Sr", 0.7194, 0.9407, 0.5896], ["O", 0.5394, 0.7418, 0.9105], ["O", 0.0287, 0.933, 0.6937], ["Sr", 0.1633, 0.5959, 0.9416], ["O", 0.4848, 0.3224, 0.6351], ["O", 0.6415, 0.0335, 0.9219], ["O", 0.1548, 0.3569, 0.9665], ["O", 0.637, 0.6765, 0.8573], ["O", 0.5057, 0.9991, 0.9672], ["O", 0.3924, 0.8359, 0.7936], ["Sr", 0.2598, 0.0479, 0.6678], ["O", 0.171, 0.8188, 0.5757], ["O", 0.4706, 0.0141, 0.6584], ["Sr", 0.4059, 0.0887, 0.9303], ["O", 0.8438, 0.9966, 0.8639], ["Sr", 0.5833, 0.8012, 0.8161], ["Sr", 0.7619, 0.3207, 0.9399], ["O", 0.2318, 0.3618, 0.8913], ["Sr", 0.5435, 0.6687, 0.7289], ["Sr", 0.8915, 0.4069, 0.7214], ["O", 0.3113, 0.3263, 0.7179], ["Nb", 0.3515, 0.1189, 0.8281], ["Sr", 0.528, 0.8226, 0.6502], ["Nb", 0.8094, 0.0452, 0.7675], ["Sr", 0.808, 0.7402, 0.6784], ["O", 0.7482, 0.0605, 0.8013], ["O", 0.8268, 0.6776, 0.5733], ["Sr", 0.3272, 0.8251, 0.875], ["O", 0.488, 0.4842, 0.5738], ["O", 0.5322, 0.9919, 0.5715], ["Sr", 0.1297, 0.8171, 0.7208], ["O", 0.1452, 0.5948, 0.8885], ["O", 0.5644, 0.3648, 0.9147], ["Sr", 0.4821, 0.431, 0.8765], ["O", 0.3651, 0.0974, 0.7126], ["O", 0.6632, 0.8442, 0.9648], ["O", 0.3533, 0.5649, 0.7673], ["O", 0.3295, 0.2645, 0.8427], ["Sr", 0.8911, 0.0803, 0.9355], ["O", 0.7818, 0.8454, 0.6309], ["Sr", 0.2619, 0.2898, 0.6037], ["Sr", 0.749, 0.1472, 0.8482], ["Sr", 0.2757, 0.2964, 0.7687], ["Sr", 0.1016, 0.0821, 0.8722], ["Sr", 0.3724, 0.4254, 0.6656], ["O", 0.3034, 0.1066, 0.7926], ["Sr", 0.2091, 0.5974, 0.5979], ["O", 0.4857, 0.4843, 0.9676], ["O", 0.1054, 0.6364, 0.7571], ["O", 0.9399, 0.3103, 0.91], ["Sr", 0.0272, 0.8543, 0.9374], ["O", 0.8179, 0.1769, 0.9682], ["O", 0.7087, 0.8467, 0.7636], ["Nb", 0.6897, 0.8313, 0.8801], ["O", 0.9605, 0.485, 0.9677], ["O", 0.3248, 0.1548, 0.5743], ["O", 0.9793, 0.0041, 0.574], ["O", 0.7267, 0.1483, 0.6192], ["Nb", 0.8626, 0.3241, 0.6004], ["O", 0.0218, 0.3414, 0.6185], ["Sr", 0.4739, 0.1077, 0.603], ["O", 0.7246, 0.1265, 0.7467], ["O", 0.0075, 0.1419, 0.7578], ["Sr", 0.0585, 0.1585, 0.7082]]}, "structure_after_r2scan": {"lattice_angstrom": [[9.228, 5.328, 0.0], [-9.228, 5.328, 0.0], [0.0, 0.0, 50.717]], "sites_fractional": [["Si", 0.9976, 0.496, 0.5409], ["Si", 0.1721, 0.8303, 0.5438], ["Si", 0.0016, 0.0021, 0.5423], ["Si", 0.1686, 0.3406, 0.5404], ["Si", 0.348, 0.6689, 0.5406], ["Si", 0.3324, 0.1627, 0.5418], ["Si", 0.4929, 0.4918, 0.5423], ["Si", 0.6654, 0.8291, 0.53], ["Si", 0.5063, 0.9997, 0.5399], ["Si", 0.6673, 0.33, 0.5422], ["Si", 0.8346, 0.6674, 0.5416], ["Si", 0.8352, 0.171, 0.5389], ["C", 0.1707, 0.6639, 0.5302], ["C", 0.335, 0.9968, 0.5292], ["C", 0.1668, 0.1681, 0.5292], ["C", 0.3369, 0.5003, 0.5272], ["C", 0.5023, 0.8349, 0.5254], ["C", 0.5007, 0.3299, 0.5292], ["C", 0.6649, 0.6611, 0.5284], ["C", 0.8341, 0.9998, 0.5281], ["C", 0.6686, 0.1683, 0.5274], ["C", 0.8326, 0.4999, 0.529], ["C", 0.0038, 0.8345, 0.53], ["C", 0.0002, 0.3339, 0.527], ["Si", 0.1671, 0.6657, 0.4919], ["Si", 0.3332, 0.9995, 0.4916], ["Si", 0.1671, 0.1667, 0.4916], ["Si", 0.3335, 0.4994, 0.4908], ["Si", 0.4989, 0.8334, 0.489], ["Si", 0.4997, 0.3321, 0.4916], ["Si", 0.6656, 0.6638, 0.49], ["Si", 0.8346, 0.0011, 0.4897], ["Si", 0.6667, 0.1681, 0.4906], ["Si", 0.8333, 0.4997, 0.4914], ["Si", 0.0021, 0.8338, 0.4919], ["Si", 0.0001, 0.3343, 0.4905], ["C", 0.1667, 0.5, 0.4784], ["C", 0.3333, 0.8333, 0.4784], ["C", 0.1667, 1.0, 0.4784], ["C", 0.3333, 0.3333, 0.4784], ["C", 0.5, 0.6667, 0.4784], ["C", 0.5, 0.1667, 0.4784], ["C", 0.6667, 0.5, 0.4784], ["C", 0.8333, 0.8333, 0.4784], ["C", 0.6667, 1.0, 0.4784], ["C", 0.8333, 0.3333, 0.4784], ["C", 0.0, 0.6667, 0.4784], ["C", 0.0, 0.1667, 0.4784], ["Si", 0.1667, 0.5, 0.441], ["Si", 0.3333, 0.8333, 0.441], ["Si", 0.1667, 1.0, 0.441], ["Si", 0.3333, 0.3333, 0.441], ["Si", 0.5, 0.6667, 0.441], ["Si", 0.5, 0.1667, 0.441], ["Si", 0.6667, 0.5, 0.441], ["Si", 0.8333, 0.8333, 0.441], ["Si", 0.6667, 1.0, 0.441], ["Si", 0.8333, 0.3333, 0.441], ["Si", 0.0, 0.6667, 0.441], ["Si", 0.0, 0.1667, 0.441], ["C", 0.1667, 0.6667, 0.4286], ["C", 0.3333, 0.0, 0.4286], ["C", 0.1667, 0.1667, 0.4286], ["C", 0.3333, 0.5, 0.4286], ["C", 0.5, 0.8333, 0.4286], ["C", 0.5, 0.3333, 0.4286], ["C", 0.6667, 0.6667, 0.4286], ["C", 0.8333, 0.0, 0.4286], ["C", 0.6667, 0.1667, 0.4286], ["C", 0.8333, 0.5, 0.4286], ["C", 0.0, 0.8333, 0.4286], ["C", 0.0, 0.3333, 0.4286], ["Si", 0.1667, 0.6667, 0.3914], ["Si", 0.3333, 0.0, 0.3914], ["Si", 0.1667, 0.1667, 0.3914], ["Si", 0.3333, 0.5, 0.3914], ["Si", 0.5, 0.8333, 0.3914], ["Si", 0.5, 0.3333, 0.3914], ["Si", 0.6667, 0.6667, 0.3914], ["Si", 0.8333, 0.0, 0.3914], ["Si", 0.6667, 0.1667, 0.3914], ["Si", 0.8333, 0.5, 0.3914], ["Si", 0.0, 0.8333, 0.3914], ["Si", 0.0, 0.3333, 0.3914], ["C", 1.0, 0.5, 0.3791], ["C", 0.1667, 0.8333, 0.3791], ["C", 0.0, 0.0, 0.3791], ["C", 0.1667, 0.3333, 0.3791], ["C", 0.3333, 0.6667, 0.3791], ["C", 0.3333, 0.1667, 0.3791], ["C", 0.5, 0.5, 0.3791], ["C", 0.6667, 0.8333, 0.3791], ["C", 0.5, 1.0, 0.3791], ["C", 0.6667, 0.3333, 0.3791], ["C", 0.8333, 0.6667, 0.3791], ["C", 0.8333, 0.1667, 0.3791], ["Si", 1.0, 0.5, 0.3418], ["Si", 0.1667, 0.8333, 0.3418], ["Si", 0.0, 0.0, 0.3418], ["Si", 0.1667, 0.3333, 0.3418], ["Si", 0.3333, 0.6667, 0.3418], ["Si", 0.3333, 0.1667, 0.3418], ["Si", 0.5, 0.5, 0.3418], ["Si", 0.6667, 0.8333, 0.3418], ["Si", 0.5, 1.0, 0.3418], ["Si", 0.6667, 0.3333, 0.3418], ["Si", 0.8333, 0.6667, 0.3418], ["Si", 0.8333, 0.1667, 0.3418], ["C", 0.1667, 0.6667, 0.3293], ["C", 0.3333, 0.0, 0.3293], ["C", 0.1667, 0.1667, 0.3293], ["C", 0.3333, 0.5, 0.3293], ["C", 0.5, 0.8333, 0.3293], ["C", 0.5, 0.3333, 0.3293], ["C", 0.6667, 0.6667, 0.3293], ["C", 0.8333, 0.0, 0.3293], ["C", 0.6667, 0.1667, 0.3293], ["C", 0.8333, 0.5, 0.3293], ["C", 0.0, 0.8333, 0.3293], ["C", 0.0, 0.3333, 0.3293], ["H", 0.1667, 0.6667, 0.3082], ["H", 0.3333, 0.0, 0.3082], ["H", 0.1667, 0.1667, 0.3082], ["H", 0.3333, 0.5, 0.3082], ["H", 0.5, 0.8333, 0.3082], ["H", 0.5, 0.3333, 0.3082], ["H", 0.6667, 0.6667, 0.3082], ["H", 0.8333, 0.0, 0.3082], ["H", 0.6667, 0.1667, 0.3082], ["H", 0.8333, 0.5, 0.3082], ["H", 0.0, 0.8333, 0.3082], ["H", 0.0, 0.3333, 0.3082], ["Si", 0.9939, 0.4962, 0.9991], ["Si", 0.1672, 0.8308, 0.998], ["Si", 0.9998, 0.0013, 0.999], ["Si", 0.1619, 0.3361, 0.9982], ["Si", 0.3405, 0.6709, 0.9991], ["Si", 0.3311, 0.1645, 1.0], ["Si", 0.4953, 0.4992, 0.9996], ["Si", 0.6672, 0.8362, 0.9989], ["Si", 0.4966, 0.9989, 0.0007], ["Si", 0.6637, 0.3346, 0.0085], ["Si", 0.8316, 0.6675, 0.9987], ["Si", 0.8326, 0.1697, 0.9999], ["C", 0.1665, 0.664, 0.0108], ["C", 0.331, 0.9981, 0.0123], ["C", 0.166, 0.1693, 0.0115], ["C", 0.331, 0.5008, 0.0119], ["C", 0.5026, 0.8364, 0.0126], ["C", 0.4965, 0.3334, 0.0132], ["C", 0.665, 0.6678, 0.0113], ["C", 0.8324, 0.0014, 0.0117], ["C", 0.6637, 0.1664, 0.0129], ["C", 0.8317, 0.5021, 0.0129], ["C", 0.0001, 0.8329, 0.0113], ["C", 0.9973, 0.3338, 0.0126], ["Si", 0.167, 0.6657, 0.0486], ["Si", 0.3318, 0.9986, 0.0493], ["Si", 0.166, 0.1669, 0.0489], ["Si", 0.3324, 0.5004, 0.049], ["Si", 0.5002, 0.8333, 0.0495], ["Si", 0.4986, 0.3334, 0.0506], ["Si", 0.6665, 0.6678, 0.0489], ["Si", 0.8335, 1.0, 0.0491], ["Si", 0.6661, 0.1658, 0.0506], ["Si", 0.834, 0.5013, 0.0504], ["Si", 0.0002, 0.8336, 0.0487], ["Si", 0.0006, 0.3335, 0.0493], ["C", 0.1667, 0.5, 0.0619], ["C", 0.3333, 0.8333, 0.0619], ["C", 0.1667, 1.0, 0.0619], ["C", 0.3333, 0.3333, 0.0619], ["C", 0.5, 0.6667, 0.0619], ["C", 0.5, 0.1667, 0.0619], ["C", 0.6667, 0.5, 0.0619], ["C", 0.8333, 0.8333, 0.0619], ["C", 0.6667, 1.0, 0.0619], ["C", 0.8333, 0.3333, 0.0619], ["C", 0.0, 0.6667, 0.0619], ["C", 0.0, 0.1667, 0.0619], ["Si", 0.1667, 0.5, 0.0993], ["Si", 0.3333, 0.8333, 0.0993], ["Si", 0.1667, 1.0, 0.0993], ["Si", 0.3333, 0.3333, 0.0993], ["Si", 0.5, 0.6667, 0.0993], ["Si", 0.5, 0.1667, 0.0993], ["Si", 0.6667, 0.5, 0.0993], ["Si", 0.8333, 0.8333, 0.0993], ["Si", 0.6667, 1.0, 0.0993], ["Si", 0.8333, 0.3333, 0.0993], ["Si", 0.0, 0.6667, 0.0993], ["Si", 0.0, 0.1667, 0.0993], ["C", 0.1667, 0.6667, 0.1117], ["C", 0.3333, 0.0, 0.1117], ["C", 0.1667, 0.1667, 0.1117], ["C", 0.3333, 0.5, 0.1117], ["C", 0.5, 0.8333, 0.1117], ["C", 0.5, 0.3333, 0.1117], ["C", 0.6667, 0.6667, 0.1117], ["C", 0.8333, 0.0, 0.1117], ["C", 0.6667, 0.1667, 0.1117], ["C", 0.8333, 0.5, 0.1117], ["C", 0.0, 0.8333, 0.1117], ["C", 0.0, 0.3333, 0.1117], ["Si", 0.1667, 0.6667, 0.1489], ["Si", 0.3333, 0.0, 0.1489], ["Si", 0.1667, 0.1667, 0.1489], ["Si", 0.3333, 0.5, 0.1489], ["Si", 0.5, 0.8333, 0.1489], ["Si", 0.5, 0.3333, 0.1489], ["Si", 0.6667, 0.6667, 0.1489], ["Si", 0.8333, 0.0, 0.1489], ["Si", 0.6667, 0.1667, 0.1489], ["Si", 0.8333, 0.5, 0.1489], ["Si", 0.0, 0.8333, 0.1489], ["Si", 0.0, 0.3333, 0.1489], ["C", 1.0, 0.5, 0.1612], ["C", 0.1667, 0.8333, 0.1612], ["C", 0.0, 0.0, 0.1612], ["C", 0.1667, 0.3333, 0.1612], ["C", 0.3333, 0.6667, 0.1612], ["C", 0.3333, 0.1667, 0.1612], ["C", 0.5, 0.5, 0.1612], ["C", 0.6667, 0.8333, 0.1612], ["C", 0.5, 1.0, 0.1612], ["C", 0.6667, 0.3333, 0.1612], ["C", 0.8333, 0.6667, 0.1612], ["C", 0.8333, 0.1667, 0.1612], ["Si", 1.0, 0.5, 0.1986], ["Si", 0.1667, 0.8333, 0.1986], ["Si", 0.0, 0.0, 0.1986], ["Si", 0.1667, 0.3333, 0.1986], ["Si", 0.3333, 0.6667, 0.1986], ["Si", 0.3333, 0.1667, 0.1986], ["Si", 0.5, 0.5, 0.1986], ["Si", 0.6667, 0.8333, 0.1986], ["Si", 0.5, 1.0, 0.1986], ["Si", 0.6667, 0.3333, 0.1986], ["Si", 0.8333, 0.6667, 0.1986], ["Si", 0.8333, 0.1667, 0.1986], ["C", 0.1667, 0.6667, 0.211], ["C", 0.3333, 0.0, 0.211], ["C", 0.1667, 0.1667, 0.211], ["C", 0.3333, 0.5, 0.211], ["C", 0.5, 0.8333, 0.211], ["C", 0.5, 0.3333, 0.211], ["C", 0.6667, 0.6667, 0.211], ["C", 0.8333, 0.0, 0.211], ["C", 0.6667, 0.1667, 0.211], ["C", 0.8333, 0.5, 0.211], ["C", 0.0, 0.8333, 0.211], ["C", 0.0, 0.3333, 0.211], ["H", 0.1667, 0.6667, 0.2321], ["H", 0.3333, 0.0, 0.2321], ["H", 0.1667, 0.1667, 0.2321], ["H", 0.3333, 0.5, 0.2321], ["H", 0.5, 0.8333, 0.2321], ["H", 0.5, 0.3333, 0.2321], ["H", 0.6667, 0.6667, 0.2321], ["H", 0.8333, 0.0, 0.2321], ["H", 0.6667, 0.1667, 0.2321], ["H", 0.8333, 0.5, 0.2321], ["H", 0.0, 0.8333, 0.2321], ["H", 0.0, 0.3333, 0.2321], ["O", 0.6352, 0.2414, 0.705], ["Sr", 0.9051, 0.0924, 0.6429], ["Sr", 0.649, 0.6188, 0.9374], ["O", 0.2681, 0.9651, 0.8529], ["Sr", 0.9922, 0.837, 0.6009], ["Nb", 0.0918, 0.4027, 0.8828], ["O", 0.9951, 0.0015, 0.9672], ["Nb", 0.477, 0.2596, 0.7183], ["O", 0.1773, 0.8263, 0.9661], ["O", 0.5588, 0.4515, 0.7007], ["O", 0.4934, 0.2941, 0.754], ["Sr", 0.6511, 0.4965, 0.6039], ["O", 0.8206, 0.7658, 0.901], ["O", 0.1751, 0.0665, 0.9146], ["O", 0.3598, 0.8356, 0.9231], ["O", 0.8378, 0.1723, 0.5711], ["O", 0.001, 0.3289, 0.8514], ["O", 0.5485, 0.1281, 0.8196], ["O", 0.1478, 0.15, 0.6489], ["O", 0.6749, 0.3187, 0.5752], ["Sr", 0.0452, 0.4675, 0.6585], ["O", 0.347, 0.1707, 0.9686], ["O", 0.5852, 0.8812, 0.8551], ["Sr", 0.4753, 0.0483, 0.7709], ["O", 0.8363, 0.4398, 0.6252], ["O", 0.1698, 0.3688, 0.5714], ["O", 0.3989, 0.6948, 0.5711], ["Sr", 0.3058, 0.3123, 0.9383], ["O", 0.6453, 0.7982, 0.6913], ["Nb", 0.5313, 0.8781, 0.9416], ["O", 0.374, 0.7462, 0.7302], ["O", 0.3733, 0.6944, 0.967], ["Nb", 0.2853, 0.6465, 0.7611], ["O", 0.9766, 0.4749, 0.5734], ["O", 0.829, 0.6575, 0.9668], ["O", 0.3021, 0.5614, 0.6448], ["O", 0.9588, 0.565, 0.6926], ["O", 0.918, 0.2358, 0.6833], ["Sr", 0.6572, 0.2491, 0.657], ["Sr", 0.559, 0.9762, 0.7058], ["Sr", 0.7002, 0.9205, 0.5871], ["O", 0.566, 0.7626, 0.909], ["O", 0.0302, 0.8845, 0.6916], ["Sr", 0.1671, 0.5962, 0.9411], ["O", 0.4775, 0.2946, 0.6361], ["O", 0.6487, 0.0478, 0.9236], ["O", 0.1499, 0.3438, 0.9662], ["O", 0.648, 0.6689, 0.8545], ["O", 0.5065, 0.0001, 0.9681], ["O", 0.3802, 0.7851, 0.7873], ["Sr", 0.2647, 0.0339, 0.6703], ["O", 0.1736, 0.8216, 0.5762], ["O", 0.4632, 0.9804, 0.6607], ["Sr", 0.3891, 0.0746, 0.9321], ["O", 0.8627, 0.0087, 0.8739], ["Sr", 0.5816, 0.7649, 0.8157], ["Sr", 0.7615, 0.3235, 0.9406], ["O", 0.236, 0.3521, 0.8886], ["Sr", 0.5496, 0.6374, 0.728], ["Sr", 0.8797, 0.3614, 0.7212], ["O", 0.2858, 0.232, 0.7077], ["Nb", 0.3672, 0.103, 0.8273], ["Sr", 0.5246, 0.7878, 0.6503], ["Nb", 0.8036, 0.0051, 0.7667], ["Sr", 0.8063, 0.6935, 0.6769], ["O", 0.7822, 0.0168, 0.8025], ["O", 0.8203, 0.6697, 0.5734], ["Sr", 0.3682, 0.8299, 0.8765], ["O", 0.4844, 0.4802, 0.5739], ["O", 0.5293, 0.9894, 0.5709], ["Sr", 0.1261, 0.7665, 0.718], ["O", 0.1765, 0.5994, 0.8853], ["O", 0.5535, 0.3579, 0.9162], ["Sr", 0.499, 0.4309, 0.8759], ["O", 0.3713, 0.0397, 0.7208], ["O", 0.6627, 0.8416, 0.9654], ["O", 0.337, 0.504, 0.763], ["O", 0.3671, 0.2622, 0.8411], ["Sr", 0.9246, 0.1166, 0.9364], ["O", 0.7644, 0.8216, 0.6292], ["Sr", 0.2449, 0.2688, 0.6024], ["Sr", 0.763, 0.1261, 0.8443], ["Sr", 0.2483, 0.2422, 0.7682], ["Sr", 0.1224, 0.0832, 0.8725], ["Sr", 0.3556, 0.3827, 0.6651], ["O", 0.2809, 0.0672, 0.794], ["Sr", 0.2057, 0.5794, 0.5974], ["O", 0.4841, 0.4821, 0.9683], ["O", 0.0923, 0.5793, 0.7531], ["O", 0.9658, 0.3409, 0.9116], ["Sr", 0.0156, 0.8442, 0.9382], ["O", 0.8162, 0.1761, 0.9686], ["O", 0.7062, 0.8083, 0.7617], ["Nb", 0.7079, 0.818, 0.8803], ["O", 0.9659, 0.4872, 0.9676], ["O", 0.3254, 0.1525, 0.5738], ["O", 0.9799, 0.0036, 0.5743], ["O", 0.7153, 0.1355, 0.6183], ["Nb", 0.8514, 0.3121, 0.5991], ["O", 0.0102, 0.3237, 0.6174], ["Sr", 0.4585, 0.09, 0.6022], ["O", 0.7045, 0.0829, 0.7489], ["O", 0.994, 0.1026, 0.7532], ["Sr", 0.0225, 0.0951, 0.7041]]}, "definitions": "The barrier for holes is the channel's valence edge less the insulator's, and that for electrons is the insulator's conduction edge less the channel's. By our own rule, the glass's valence edge passes over one filled level for every 20 anions, which in oxides usually puts it 0.2 to 0.7 eV under the highest, and with nitrogen can put it further. Its conduction edge passes over up to as many empty levels that are spread over fewer than ten atoms.", "run_times": ["r²SCAN and HSE06 on the channel's crystal (8 atoms): 8 s on 16 vCPUs (Intel Xeon).", "melt, quench and vibrations of the glass with PET-MAD, 6 runs (92 atoms): 644 to 1,434 s each on 4 vCPUs (AMD EPYC, Intel Xeon).", "r²SCAN relaxation of the glass in the DFT code, 6 runs (92 atoms): 172 to 766 s each on 16 vCPUs (AMD EPYC, Intel Xeon).", "levels of the glass in the DFT code, once with HSE06 and twice with dielectric-dependent PBE0, 6 runs (92 atoms): 350 to 508 s each on 16 vCPUs (AMD EPYC, Intel Xeon).", "melt and quench of the insulator on the channel with PET-MAD, 10 runs (272 atoms): 1,213 to 1,842 s each on 16 vCPUs (AMD EPYC).", "r²SCAN relaxation of the stack in the DFT code, 10 runs (368 atoms): 256 to 598 s each on 16 vCPUs (AMD EPYC, Intel Xeon)."]}